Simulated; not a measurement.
{"formula": "MnCo2Zn", "space_group": "P4/mmm", "property": "magnetic ground state among collinear orders", "method": {"name": "r²SCAN", "program": "dft", "known_error": "On metals of V to Ni other than oxides and halides in our tests, it told rightly whether a magnet has a net moment or is an antiferromagnet in 82 of 96, made strong magnets' net moments 14% too large on average, and gave moments to 13 of 22 that have no magnetic order. Its competing phases and elements may have used any of our builds. Put on one zero, their energies agreed within 0.13 meV per atom in nine of ten, but about one magnetic run in fifty ended in another state."}, "notes": ["The moments are spins alone, and a site's is that within a sphere whose radius is about 0.4 of its atom's shortest bond.", "r²SCAN puts the magnetic metals Cr, Fe and Co too low in energy beside many of their compounds, so one that has been made can seem unstable, most of all where that element is among its competing phases.", "Plain r²SCAN's moments in the antiferromagnetic metals that we tested were about right where the measured ones are large, but 1 to 2 μB too high where those are about 2 μB or less. Plain r²SCAN also gives moments, small or large, to many metals that have no magnetic order."], "caution": "Some of these results are doubtful; see the notes after them.", "values": {"magnetic_order": "antiferromagnetic", "kind_of_order_is_decided_in_this_method": true, "net_moment_μB_per_formula_unit": 0.0, "site_moments_μB": {"Mn": [2.93, -2.93], "Co": [1.16, -1.16]}, "list_of_orders": [{"order": "the ground state's order (spins opposed in none of the Co–Mn pairs at 2.45 Å and 1/5 of the Co–Co pairs at 2.87 Å)", "energy_meV_per_magnetic_atom": -7.0}, {"order": "parallel spins (1.5 μB on Co)", "energy_meV_per_magnetic_atom": 0}, {"order": "spins opposed in half of the Co–Mn pairs at 2.45 Å and 4/5 of the Co–Co pairs at 2.87 Å", "energy_meV_per_magnetic_atom": 96}]}, "structure": {"cell": {"a": 2.87, "c": 5.624}, "sites": [["Mn", "1a", 0, 0, 0], ["Co", "2h", 0.5, 0.5, 0.2436], ["Zn", "1b", 0, 0, 0.5]], "relaxed_in": "r²SCAN", "starting_structure": "a calculated one from the Alexandria database"}, "ground_state": {"method": "r²SCAN", "program": "dft", "energy_above_hull_meV_per_atom": 138}, "notes_on_the_results": {"notes": ["By their coarse meshes of k-points, the list's energies can be several meV off.", "The crystal's relaxation moved far from the starting structure.", "Spins are parallel out to 2.74 Å, and opposed in 1/5 of the Co–Co pairs at 2.87 Å and in none at 3.97 Å. The spins form (001) layers 1.4 to 2.9 Å apart, three up and three down.", "This is the lowest state found from 24 collinear starts. The list's distances and energies, per Mn or Co atom, are from rougher runs with fewer k-points, on one structure close to the final one. With the two compared states relaxed and with the full k-points, this state lies 7.0 meV per Mn or Co atom below parallel spins. The list leaves out further states, from +102 up.", "A start with parallel spins that is relaxed from this order's structure ends 2.9 meV per Mn or Co atom above it. So the larger difference holds a change of structure, and isn't only a coupling of the spins."]}}